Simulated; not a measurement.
{"series": "The resistivity of foreign atoms on the Ti site of Al2Ti", "what_changes": "the foreign element", "about": "These values are gathered from the members' own records, and the series may have further members that aren't given here. A pair of members is compared in the methods that have both. The methods disagree on it if two put it in opposite orders, each by more than any stated margin, and it's otherwise too close to tell if one is within that margin. Signs are counted likewise. A percentage is null where the mean size is within the margin. Agreement between methods doesn't show that they're right.", "quantities": [{"quantity": "the added resistivity in the dilute limit, in µΩ·cm per at.%, as a mean over directions", "methods_and_checks": ["The cold residual resistivity of a lone relaxed defect, by plane-wave PAW DFT, with no spin–orbit coupling. This method passed its lab check on elemental metals. The main method differed from the measured residual resistivities of 67 solutes and vacancies, in 12 elemental metals, by 30% on average, where our limit for passing is 35%. The 6 vacancies were off by a factor of 1.6 on average (5 too high), and the 12 solutes in cobalt by a factor of 1.6 on average (11 too low). The worst was a magnetic solute, too low by a factor of 4.9 in r²SCAN, but within a quarter in three other functionals. The main method differed from 6 less certain values, among them Ru's only two, by a factor of 2.3 on average. We found no measurement for Rh, Ir or a compound."], "members": [{"member": "C bound to a vacancy on the Ti site", "r²SCAN": 50.5, "PBEsol": 49.2, "RPBE": 49.9, "LAK": 49.8}, {"member": "N bound to a vacancy on the Ti site", "r²SCAN": 58.3, "PBEsol": 57.1, "RPBE": 58.2, "LAK": 57.8}, {"member": "O bound to a vacancy on the Ti site", "r²SCAN": 57.1, "PBEsol": 57.6, "RPBE": 58.8, "LAK": 57.3}, {"member": "Cl bound to a vacancy on the Ti site", "r²SCAN": 56.4, "PBEsol": 55.5, "RPBE": 56.8, "LAK": 56.8}], "agreement": {"margin": 0.1, "all methods": {"on_each_member's_sign": {"agree": 4, "disagree": 0}, "on_each_pair's_order": {"agree": 5, "disagree": 1}}, "PBEsol against r²SCAN": {"on_each_member's_sign": {"agree": 4, "disagree": 0}, "on_each_pair's_order": {"agree": 5, "disagree": 1}, "mean_difference": -0.725, "mean_absolute_difference_as_percent_of_the_mean_size": 1.8, "mean_absolute_difference_in_changes_between_members_as_percent_of_their_mean_size": 23.7}, "RPBE against r²SCAN": {"on_each_member's_sign": {"agree": 4, "disagree": 0}, "on_each_pair's_order": {"agree": 5, "disagree": 1}, "mean_difference": 0.35, "mean_absolute_difference_as_percent_of_the_mean_size": 1.3, "mean_absolute_difference_in_changes_between_members_as_percent_of_their_mean_size": 30.7}, "LAK against r²SCAN": {"on_each_member's_sign": {"agree": 4, "disagree": 0}, "on_each_pair's_order": {"agree": 6, "disagree": 0}, "mean_difference": -0.15, "mean_absolute_difference_as_percent_of_the_mean_size": 0.8, "mean_absolute_difference_in_changes_between_members_as_percent_of_their_mean_size": 16.6}}}]}